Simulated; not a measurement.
{"material": "amorphous Ti₀.₇B₀.₃O₁.₅₉N₀.₁₈ on GaN", "family": "amorphous insulators on GaN and silicon carbide", "design": {"channel": "GaN", "host": "Ti", "guest": "B", "share": 0.3, "nitrogen": 0.1}, "what": "one periodic stack of amorphous Ti₀.₇B₀.₃O₁.₅₉N₀.₁₈ and GaN(0001), with two interfaces", "formula": "Ga120Ti30B13H18N129O75", "method": "Quenched from the melt with the learned potential PET-MAD, and partly relaxed in r²SCAN with the channel's inner planes held. The barriers use this stack's line-up, HSE06 edges for the channel, and dielectric-dependent PBE0 edges for the vibrating glass. The channel is two mirrored halves, whose backs are capped with hydrogen and face each other across a gap.", "check_against_measurements": {"summary": "Barriers for holes were compared with 18 photoemission values from three groups, mostly of simple oxides on GaN. A change of insulator within one group's values was 0.63 eV off, against 1.03 eV for predicting no change, but among the metal oxides alone it was hardly better than predicting no change. Barriers for electrons failed the same check (1.6 eV off, no better than no change), and oxynitrides, the interface's own dipole and the other properties are unchecked.", "properties": {"barrier for holes": {"bar": "missed, with an error in a change of 0.63 eV, where 0.5 was allowed and predicting no change gives 1.03", "least_change_taken_as_resolved": "0.65 eV"}}, "failed": {"barrier for electrons": "an error in a change of 1.63 eV, against a bar of 0.50 and 1.60 for predicting no change"}}, "known_limit": "Against 12 measured cases on GaN and SiC, ten of this method's conduction edges were within about 0.8 eV, as often high as low. MgO's was about 3 eV too low, and that of an oxide of Al and Ti 1.5 eV too high. So a change in the barrier for electrons between insulators was no better than predicting none.", "caveats": ["By our own rule, a cell is partly crystallised if its cations' strongest Bragg peak is over half a perfect crystal's. Glassy ones have 0.15 to 0.4 of it, and some lie between.", "The hybrid's gaps of these glasses can miss those of real films by about 2 eV either way. Silica's is 9.9 eV against a measured 8.9 (Afanas'ev and Stesmans, 2000), and MgO's barriers on GaN are 2.3 eV for holes and 0.1 for electrons, against a measured 1.2 and 2.8 (Supardan and colleagues, 2019)."], "against_photoemission": "This very pair wasn't compared. In the check's TiO₂ on GaN, the insulator's conduction edge over the channel's valence edge is 0.53 eV above one group's measured value, and the barrier for holes is 0.34 eV above one group's measured value. Nitrogen moves the valence edge, and this design may miss by another amount.", "quench_ps": 13.8, "partly_crystallised": false, "strongest_bragg_peak_of_the_cations": 0.2, "barriers_ev": {"electrons": 0.73, "holes": 0.758}, "r2scan_gap_at_one_k_point_ev": 1.77, "largest_force_left_ev_angstrom": 0.626, "structure_from_learned_potential": {"lattice_angstrom": [[9.567, 5.524, 0.0], [-9.567, 5.524, 0.0], [0.0, 0.0, 45.546]], "sites_fractional": [["Ga", 0.9918, 0.4928, 0.6185], ["Ga", 0.1612, 0.8287, 0.6152], ["Ga", 0.998, 0.0045, 0.6165], ["Ga", 0.1645, 0.3382, 0.6171], ["Ga", 0.3329, 0.6678, 0.6121], ["Ga", 0.3291, 0.1675, 0.6158], ["Ga", 0.494, 0.4987, 0.6142], ["Ga", 0.6681, 0.8329, 0.6193], ["Ga", 0.4991, 0.9985, 0.6166], ["Ga", 0.663, 0.3347, 0.6153], ["Ga", 0.8351, 0.6678, 0.6148], ["Ga", 0.8297, 0.1663, 0.6141], ["N", 0.16, 0.6603, 0.6019], ["N", 0.3301, 0.9986, 0.6033], ["N", 0.1642, 0.1699, 0.6023], ["N", 0.3289, 0.4977, 0.6], ["N", 0.5053, 0.8362, 0.6018], ["N", 0.496, 0.3318, 0.6011], ["N", 0.6655, 0.6664, 0.6033], ["N", 0.8299, 0.9974, 0.6019], ["N", 0.6625, 0.168, 0.6021], ["N", 0.8313, 0.4993, 0.6015], ["N", 0.9986, 0.8386, 0.6018], ["N", 0.9973, 0.3323, 0.6018], ["Ga", 0.1647, 0.6648, 0.559], ["Ga", 0.333, 0.9999, 0.5596], ["Ga", 0.1662, 0.1675, 0.5594], ["Ga", 0.3323, 0.4986, 0.5581], ["Ga", 0.5023, 0.8346, 0.5591], ["Ga", 0.4997, 0.333, 0.5587], ["Ga", 0.6668, 0.6675, 0.5596], ["Ga", 0.8328, 0.9988, 0.5593], ["Ga", 0.6659, 0.1668, 0.5591], ["Ga", 0.8336, 0.4996, 0.559], ["Ga", 1.0, 0.8346, 0.559], ["Ga", 0.0003, 0.3339, 0.5592], ["N", 0.0, 0.5, 0.5449], ["N", 0.1667, 0.8333, 0.5449], ["N", 0.0, 0.0, 0.5449], ["N", 0.1667, 0.3333, 0.5449], ["N", 0.3333, 0.6667, 0.5449], ["N", 0.3333, 0.1667, 0.5449], ["N", 0.5, 0.5, 0.5449], ["N", 0.6667, 0.8333, 0.5449], ["N", 0.5, 0.0, 0.5449], ["N", 0.6667, 0.3333, 0.5449], ["N", 0.8333, 0.6667, 0.5449], ["N", 0.8333, 0.1667, 0.5449], ["Ga", 0.0, 0.5, 0.502], ["Ga", 0.1667, 0.8333, 0.502], ["Ga", 0.0, 0.0, 0.502], ["Ga", 0.1667, 0.3333, 0.502], ["Ga", 0.3333, 0.6667, 0.502], ["Ga", 0.3333, 0.1667, 0.502], ["Ga", 0.5, 0.5, 0.502], ["Ga", 0.6667, 0.8333, 0.502], ["Ga", 0.5, 0.0, 0.502], ["Ga", 0.6667, 0.3333, 0.502], ["Ga", 0.8333, 0.6667, 0.502], ["Ga", 0.8333, 0.1667, 0.502], ["N", 0.1667, 0.6667, 0.4879], ["N", 0.3333, 1.0, 0.4879], ["N", 0.1667, 0.1667, 0.4879], ["N", 0.3333, 0.5, 0.4879], ["N", 0.5, 0.8333, 0.4879], ["N", 0.5, 0.3333, 0.4879], ["N", 0.6667, 0.6667, 0.4879], ["N", 0.8333, 1.0, 0.4879], ["N", 0.6667, 0.1667, 0.4879], ["N", 0.8333, 0.5, 0.4879], ["N", 0.0, 0.8333, 0.4879], ["N", 1.0, 0.3333, 0.4879], ["Ga", 0.1667, 0.6667, 0.445], ["Ga", 0.3333, 1.0, 0.445], ["Ga", 0.1667, 0.1667, 0.445], ["Ga", 0.3333, 0.5, 0.445], ["Ga", 0.5, 0.8333, 0.445], ["Ga", 0.5, 0.3333, 0.445], ["Ga", 0.6667, 0.6667, 0.445], ["Ga", 0.8333, 1.0, 0.445], ["Ga", 0.6667, 0.1667, 0.445], ["Ga", 0.8333, 0.5, 0.445], ["Ga", 0.0, 0.8333, 0.445], ["Ga", 1.0, 0.3333, 0.445], ["N", 0.0, 0.5, 0.4309], ["N", 0.1667, 0.8333, 0.4309], ["N", 0.0, 0.0, 0.4309], ["N", 0.1667, 0.3333, 0.4309], ["N", 0.3333, 0.6667, 0.4309], ["N", 0.3333, 0.1667, 0.4309], ["N", 0.5, 0.5, 0.4309], ["N", 0.6667, 0.8333, 0.4309], ["N", 0.5, 0.0, 0.4309], ["N", 0.6667, 0.3333, 0.4309], ["N", 0.8333, 0.6667, 0.4309], ["N", 0.8333, 0.1667, 0.4309], ["Ga", 0.0, 0.5, 0.3879], ["Ga", 0.1667, 0.8333, 0.3879], ["Ga", 0.0, 0.0, 0.3879], ["Ga", 0.1667, 0.3333, 0.3879], ["Ga", 0.3333, 0.6667, 0.3879], ["Ga", 0.3333, 0.1667, 0.3879], ["Ga", 0.5, 0.5, 0.3879], ["Ga", 0.6667, 0.8333, 0.3879], ["Ga", 0.5, 0.0, 0.3879], ["Ga", 0.6667, 0.3333, 0.3879], ["Ga", 0.8333, 0.6667, 0.3879], ["Ga", 0.8333, 0.1667, 0.3879], ["N", 0.1667, 0.6667, 0.3739], ["N", 0.3333, 1.0, 0.3739], ["N", 0.1667, 0.1667, 0.3739], ["N", 0.3333, 0.5, 0.3739], ["N", 0.5, 0.8333, 0.3739], ["N", 0.5, 0.3333, 0.3739], ["N", 0.6667, 0.6667, 0.3739], ["N", 0.8333, 1.0, 0.3739], ["N", 0.6667, 0.1667, 0.3739], ["N", 0.8333, 0.5, 0.3739], ["N", 0.0, 0.8333, 0.3739], ["N", 1.0, 0.3333, 0.3739], ["H", 0.3333, 1.0, 0.3515], ["H", 0.1667, 0.1667, 0.3515], ["H", 0.3333, 0.5, 0.3515], ["H", 0.5, 0.8333, 0.3515], ["H", 0.6667, 0.6667, 0.3515], ["H", 0.6667, 0.1667, 0.3515], ["H", 0.8333, 0.5, 0.3515], ["H", 0.0, 0.8333, 0.3515], ["H", 1.0, 0.3333, 0.3515], ["Ga", 0.9967, 0.4966, 0.9998], ["Ga", 0.1648, 0.8348, 0.9993], ["Ga", 0.0045, 0.0208, 0.9997], ["Ga", 0.1525, 0.3176, 0.0009], ["Ga", 0.3246, 0.6644, 0.9977], ["Ga", 0.3285, 0.1614, 0.0018], ["Ga", 0.4939, 0.4981, 0.9988], ["Ga", 0.6614, 0.8329, 0.0072], ["Ga", 0.4969, 0.0096, 0.9965], ["Ga", 0.6654, 0.3329, 0.9995], ["Ga", 0.8282, 0.6676, 0.9987], ["Ga", 0.824, 0.164, 0.0022], ["N", 0.1618, 0.6662, 0.0137], ["N", 0.331, 0.9972, 0.015], ["N", 0.171, 0.1675, 0.0179], ["N", 0.3241, 0.4943, 0.0115], ["N", 0.4941, 0.8361, 0.0118], ["N", 0.497, 0.3337, 0.0129], ["N", 0.6597, 0.6644, 0.0145], ["N", 0.8293, 0.998, 0.0152], ["N", 0.6606, 0.1659, 0.015], ["N", 0.8314, 0.5026, 0.0132], ["N", 0.9958, 0.8403, 0.0108], ["N", 0.9938, 0.3305, 0.0153], ["Ga", 0.1658, 0.6666, 0.0565], ["Ga", 0.3334, 0.9996, 0.057], ["Ga", 0.1676, 0.1668, 0.0588], ["Ga", 0.3318, 0.4988, 0.0559], ["Ga", 0.4968, 0.8343, 0.0567], ["Ga", 0.4996, 0.3332, 0.0564], ["Ga", 0.6661, 0.6648, 0.0577], ["Ga", 0.8349, 0.0011, 0.0582], ["Ga", 0.6651, 0.1662, 0.0571], ["Ga", 0.8333, 0.4998, 0.0564], ["Ga", 0.0001, 0.8347, 0.0556], ["Ga", 0.9998, 0.3337, 0.0575], ["N", 0.0, 0.5, 0.0711], ["N", 0.1667, 0.8333, 0.0711], ["N", 0.0, 0.0, 0.0711], ["N", 0.1667, 0.3333, 0.0711], ["N", 0.3333, 0.6667, 0.0711], ["N", 0.3333, 0.1667, 0.0711], ["N", 0.5, 0.5, 0.0711], ["N", 0.6667, 0.8333, 0.0711], ["N", 0.5, 0.0, 0.0711], ["N", 0.6667, 0.3333, 0.0711], ["N", 0.8333, 0.6667, 0.0711], ["N", 0.8333, 0.1667, 0.0711], ["Ga", 0.0, 0.5, 0.114], ["Ga", 0.1667, 0.8333, 0.114], ["Ga", 0.0, 0.0, 0.114], ["Ga", 0.1667, 0.3333, 0.114], ["Ga", 0.3333, 0.6667, 0.114], ["Ga", 0.3333, 0.1667, 0.114], ["Ga", 0.5, 0.5, 0.114], ["Ga", 0.6667, 0.8333, 0.114], ["Ga", 0.5, 0.0, 0.114], ["Ga", 0.6667, 0.3333, 0.114], ["Ga", 0.8333, 0.6667, 0.114], ["Ga", 0.8333, 0.1667, 0.114], ["N", 0.1667, 0.6667, 0.1281], ["N", 0.3333, 1.0, 0.1281], ["N", 0.1667, 0.1667, 0.1281], ["N", 0.3333, 0.5, 0.1281], ["N", 0.5, 0.8333, 0.1281], ["N", 0.5, 0.3333, 0.1281], ["N", 0.6667, 0.6667, 0.1281], ["N", 0.8333, 1.0, 0.1281], ["N", 0.6667, 0.1667, 0.1281], ["N", 0.8333, 0.5, 0.1281], ["N", 0.0, 0.8333, 0.1281], ["N", 1.0, 0.3333, 0.1281], ["Ga", 0.1667, 0.6667, 0.1711], ["Ga", 0.3333, 1.0, 0.1711], ["Ga", 0.1667, 0.1667, 0.1711], ["Ga", 0.3333, 0.5, 0.1711], ["Ga", 0.5, 0.8333, 0.1711], ["Ga", 0.5, 0.3333, 0.1711], ["Ga", 0.6667, 0.6667, 0.1711], ["Ga", 0.8333, 1.0, 0.1711], ["Ga", 0.6667, 0.1667, 0.1711], ["Ga", 0.8333, 0.5, 0.1711], ["Ga", 0.0, 0.8333, 0.1711], ["Ga", 1.0, 0.3333, 0.1711], ["N", 0.0, 0.5, 0.1851], ["N", 0.1667, 0.8333, 0.1851], ["N", 0.0, 0.0, 0.1851], ["N", 0.1667, 0.3333, 0.1851], ["N", 0.3333, 0.6667, 0.1851], ["N", 0.3333, 0.1667, 0.1851], ["N", 0.5, 0.5, 0.1851], ["N", 0.6667, 0.8333, 0.1851], ["N", 0.5, 0.0, 0.1851], ["N", 0.6667, 0.3333, 0.1851], ["N", 0.8333, 0.6667, 0.1851], ["N", 0.8333, 0.1667, 0.1851], ["Ga", 0.0, 0.5, 0.2281], ["Ga", 0.1667, 0.8333, 0.2281], ["Ga", 0.0, 0.0, 0.2281], ["Ga", 0.1667, 0.3333, 0.2281], ["Ga", 0.3333, 0.6667, 0.2281], ["Ga", 0.3333, 0.1667, 0.2281], ["Ga", 0.5, 0.5, 0.2281], ["Ga", 0.6667, 0.8333, 0.2281], ["Ga", 0.5, 0.0, 0.2281], ["Ga", 0.6667, 0.3333, 0.2281], ["Ga", 0.8333, 0.6667, 0.2281], ["Ga", 0.8333, 0.1667, 0.2281], ["N", 0.1667, 0.6667, 0.2421], ["N", 0.3333, 1.0, 0.2421], ["N", 0.1667, 0.1667, 0.2421], ["N", 0.3333, 0.5, 0.2421], ["N", 0.5, 0.8333, 0.2421], ["N", 0.5, 0.3333, 0.2421], ["N", 0.6667, 0.6667, 0.2421], ["N", 0.8333, 1.0, 0.2421], ["N", 0.6667, 0.1667, 0.2421], ["N", 0.8333, 0.5, 0.2421], ["N", 0.0, 0.8333, 0.2421], ["N", 1.0, 0.3333, 0.2421], ["H", 0.3333, 1.0, 0.2645], ["H", 0.1667, 0.1667, 0.2645], ["H", 0.3333, 0.5, 0.2645], ["H", 0.5, 0.8333, 0.2645], ["H", 0.6667, 0.6667, 0.2645], ["H", 0.6667, 0.1667, 0.2645], ["H", 0.8333, 0.5, 0.2645], ["H", 0.0, 0.8333, 0.2645], ["H", 1.0, 0.3333, 0.2645], ["Ti", 0.2439, 0.2354, 0.7987], ["O", 0.0802, 0.6446, 0.7469], ["O", 0.1264, 0.7828, 0.6539], ["Ti", 0.4403, 0.4784, 0.9131], ["O", 0.6355, 0.9924, 0.6997], ["O", 0.1965, 0.5644, 0.697], ["O", 0.3996, 0.8446, 0.6981], ["O", 0.7148, 0.8426, 0.6603], ["O", 0.3298, 0.8483, 0.9099], ["Ti", 0.0378, 0.3909, 0.686], ["O", 0.8567, 0.8054, 0.896], ["O", 0.0028, 0.0092, 0.9228], ["Ti", 0.2011, 0.7475, 0.7136], ["Ti", 0.9297, 0.4697, 0.7598], ["Ti", 0.3563, 0.264, 0.7354], ["Ti", 0.6551, 0.1601, 0.7976], ["O", 0.4098, 0.6136, 0.9036], ["N", 0.1645, 0.3606, 0.6597], ["N", 0.5444, 0.0791, 0.7586], ["B", 0.5935, 0.1961, 0.9444], ["Ti", 0.3369, 0.9836, 0.776], ["O", 0.4236, 0.371, 0.8778], ["Ti", 0.4796, 0.3421, 0.6757], ["O", 0.6625, 0.0806, 0.8669], ["O", 0.2796, 0.3385, 0.9273], ["O", 0.8092, 0.9051, 0.8295], ["Ti", 0.0487, 0.2563, 0.7451], ["O", 0.7543, 0.3089, 0.7704], ["O", 0.5057, 0.9934, 0.6562], ["O", 0.8875, 0.7609, 0.7925], ["O", 0.4706, 0.2202, 0.7093], ["O", 0.6488, 0.665, 0.7431], ["O", 0.8125, 0.1347, 0.6539], ["B", 0.9474, 0.2019, 0.9531], ["O", 0.4532, 0.0619, 0.8131], ["O", 0.3273, 0.1995, 0.6564], ["O", 0.8337, 0.5692, 0.7546], ["Ti", 0.3185, 0.9728, 0.9358], ["O", 0.527, 0.5217, 0.9578], ["Ti", 0.6158, 0.261, 0.7385], ["O", 0.4657, 0.1658, 0.8602], ["N", 0.0515, 0.1763, 0.9687], ["O", 0.1793, 0.1032, 0.715], ["N", 0.4925, 0.0592, 0.9564], ["N", 0.9952, 0.198, 0.7014], ["O", 0.6956, 0.5039, 0.8112], ["O", 0.8403, 0.0047, 0.8881], ["Ti", 0.645, 0.2294, 0.875], ["O", 0.9883, 0.6533, 0.6949], ["Ti", 0.7913, 0.0385, 0.8532], ["B", 0.0027, 0.7106, 0.6673], ["B", 0.8474, 0.9374, 0.7412], ["N", 0.1035, 0.5339, 0.9102], ["O", 0.694, 0.4257, 0.8673], ["O", 0.9544, 0.2352, 0.7795], ["O", 0.9991, 0.2998, 0.9309], ["O", 0.1858, 0.3234, 0.825], ["Ti", 0.8147, 0.0217, 0.6797], ["O", 0.0123, 0.3937, 0.7333], ["O", 0.3675, 0.6672, 0.6509], ["N", 0.9355, 0.438, 0.6591], ["Ti", 0.1655, 0.1561, 0.9377], ["Ti", 0.5546, 0.4387, 0.8437], ["O", 0.6612, 0.317, 0.9597], ["O", 0.0532, 0.8879, 0.743], ["B", 0.3917, 0.0952, 0.8353], ["O", 0.6118, 0.2124, 0.9135], ["O", 0.7696, 0.3583, 0.7124], ["Ti", 0.3414, 0.5433, 0.6769], ["Ti", 0.2901, 0.6735, 0.9203], ["B", 0.9021, 0.9413, 0.9027], ["Ti", 0.8995, 0.0553, 0.7924], ["O", 0.3276, 0.6634, 0.9579], ["O", 0.9265, 0.5973, 0.9014], ["O", 0.1942, 0.8446, 0.9596], ["O", 0.7843, 0.6481, 0.9595], ["O", 0.0659, 0.0779, 0.8019], ["O", 0.8143, 0.1432, 0.9622], ["Ti", 0.1386, 0.1887, 0.6801], ["Ti", 0.2881, 0.1776, 0.8735], ["O", 0.1335, 0.1941, 0.8694], ["O", 0.0063, 0.0412, 0.6577], ["O", 0.6162, 0.6708, 0.7923], ["O", 0.3407, 0.3617, 0.7028], ["O", 0.3001, 0.1246, 0.7678], ["O", 0.9653, 0.5263, 0.7989], ["Ti", 0.7987, 0.6305, 0.8851], ["O", 0.7231, 0.052, 0.8076], ["O", 0.4214, 0.3322, 0.8162], ["O", 0.9613, 0.0584, 0.7498], ["O", 0.8704, 0.664, 0.6549], ["B", 0.091, 0.2401, 0.8455], ["O", 0.2689, 0.1173, 0.9627], ["Ti", 0.0261, 0.7595, 0.771], ["O", 0.6461, 0.5515, 0.9157], ["B", 0.0346, 0.4384, 0.9352], ["O", 0.7282, 0.288, 0.8291], ["O", 0.0093, 0.4837, 0.9605], ["O", 0.2681, 0.0849, 0.907], ["B", 0.0034, 0.5402, 0.8905], ["O", 0.496, 0.6589, 0.7002], ["O", 0.9715, 0.4857, 0.8624], ["B", 0.1403, 0.9642, 0.7203], ["Ti", 0.7672, 0.7238, 0.8224], ["O", 0.6621, 0.5305, 0.6944], ["O", 0.2604, 0.0761, 0.8366], ["O", 0.5221, 0.7826, 0.7589], ["B", 0.5129, 0.9437, 0.6821], ["O", 0.764, 0.8881, 0.7659], ["O", 0.8812, 0.6681, 0.8466], ["O", 0.8163, 0.888, 0.7135], ["O", 0.1937, 0.9057, 0.7027], ["B", 0.6269, 0.7498, 0.7656], ["Ti", 0.8093, 0.4758, 0.6813], ["Ti", 0.8581, 0.4869, 0.8323], ["O", 0.6268, 0.6189, 0.8539], ["B", 0.662, 0.5759, 0.9459], ["O", 0.1759, 0.85, 0.7944], ["Ti", 0.6677, 0.5397, 0.7704], ["Ti", 0.495, 0.9044, 0.7373], ["N", 0.5362, 0.366, 0.7552], ["Ti", 0.6665, 0.6935, 0.7004], ["O", 0.4662, 0.4835, 0.6545], ["O", 0.6412, 0.3553, 0.6559], ["O", 0.9516, 0.1921, 0.8409], ["O", 0.2319, 0.3125, 0.7608], ["N", 0.3129, 0.8524, 0.747]]}, "structure_after_r2scan": {"lattice_angstrom": [[9.567, 5.524, 0.0], [-9.567, 5.524, 0.0], [0.0, 0.0, 45.546]], "sites_fractional": [["Ga", 0.9966, 0.4945, 0.6184], ["Ga", 0.1661, 0.8335, 0.6171], ["Ga", 0.0031, 0.0066, 0.6164], ["Ga", 0.1703, 0.3414, 0.6169], ["Ga", 0.3385, 0.6708, 0.6132], ["Ga", 0.3345, 0.1703, 0.6155], ["Ga", 0.4995, 0.5015, 0.6143], ["Ga", 0.6734, 0.8354, 0.6185], ["Ga", 0.5038, 0.0012, 0.6165], ["Ga", 0.668, 0.3369, 0.6149], ["Ga", 0.8403, 0.67, 0.6152], ["Ga", 0.8343, 0.1679, 0.6149], ["N", 0.1655, 0.6654, 0.6031], ["N", 0.3343, 0.0007, 0.6035], ["N", 0.1691, 0.1725, 0.6022], ["N", 0.3347, 0.5017, 0.6003], ["N", 0.5091, 0.8387, 0.6018], ["N", 0.5008, 0.3348, 0.601], ["N", 0.6708, 0.6684, 0.603], ["N", 0.8351, 0.0004, 0.6017], ["N", 0.6677, 0.1699, 0.6021], ["N", 0.8361, 0.5015, 0.6015], ["N", 0.0036, 0.8405, 0.602], ["N", 0.0018, 0.3339, 0.6018], ["Ga", 0.1654, 0.6658, 0.5597], ["Ga", 0.3333, 0.9998, 0.5598], ["Ga", 0.1666, 0.1677, 0.5594], ["Ga", 0.3328, 0.4993, 0.5583], ["Ga", 0.5025, 0.8348, 0.5592], ["Ga", 0.5001, 0.3334, 0.5586], ["Ga", 0.6674, 0.6676, 0.5596], ["Ga", 0.8334, 0.9995, 0.5593], ["Ga", 0.6668, 0.1671, 0.5592], ["Ga", 0.8342, 0.5001, 0.559], ["Ga", 0.0007, 0.8349, 0.5593], ["Ga", 0.0007, 0.3339, 0.5593], ["N", 0.0, 0.5, 0.5449], ["N", 0.1667, 0.8333, 0.5449], ["N", 0.0, 0.0, 0.5449], ["N", 0.1667, 0.3333, 0.5449], ["N", 0.3333, 0.6667, 0.5449], ["N", 0.3333, 0.1667, 0.5449], ["N", 0.5, 0.5, 0.5449], ["N", 0.6667, 0.8333, 0.5449], ["N", 0.5, 0.0, 0.5449], ["N", 0.6667, 0.3333, 0.5449], ["N", 0.8333, 0.6667, 0.5449], ["N", 0.8333, 0.1667, 0.5449], ["Ga", 0.0, 0.5, 0.502], ["Ga", 0.1667, 0.8333, 0.502], ["Ga", 0.0, 0.0, 0.502], ["Ga", 0.1667, 0.3333, 0.502], ["Ga", 0.3333, 0.6667, 0.502], ["Ga", 0.3333, 0.1667, 0.502], ["Ga", 0.5, 0.5, 0.502], ["Ga", 0.6667, 0.8333, 0.502], ["Ga", 0.5, 0.0, 0.502], ["Ga", 0.6667, 0.3333, 0.502], ["Ga", 0.8333, 0.6667, 0.502], ["Ga", 0.8333, 0.1667, 0.502], ["N", 0.1667, 0.6667, 0.4879], ["N", 0.3333, 1.0, 0.4879], ["N", 0.1667, 0.1667, 0.4879], ["N", 0.3333, 0.5, 0.4879], ["N", 0.5, 0.8333, 0.4879], ["N", 0.5, 0.3333, 0.4879], ["N", 0.6667, 0.6667, 0.4879], ["N", 0.8333, 1.0, 0.4879], ["N", 0.6667, 0.1667, 0.4879], ["N", 0.8333, 0.5, 0.4879], ["N", 0.0, 0.8333, 0.4879], ["N", 1.0, 0.3333, 0.4879], ["Ga", 0.1667, 0.6667, 0.445], ["Ga", 0.3333, 1.0, 0.445], ["Ga", 0.1667, 0.1667, 0.445], ["Ga", 0.3333, 0.5, 0.445], ["Ga", 0.5, 0.8333, 0.445], ["Ga", 0.5, 0.3333, 0.445], ["Ga", 0.6667, 0.6667, 0.445], ["Ga", 0.8333, 1.0, 0.445], ["Ga", 0.6667, 0.1667, 0.445], ["Ga", 0.8333, 0.5, 0.445], ["Ga", 0.0, 0.8333, 0.445], ["Ga", 1.0, 0.3333, 0.445], ["N", 0.0, 0.5, 0.4309], ["N", 0.1667, 0.8333, 0.4309], ["N", 0.0, 0.0, 0.4309], ["N", 0.1667, 0.3333, 0.4309], ["N", 0.3333, 0.6667, 0.4309], ["N", 0.3333, 0.1667, 0.4309], ["N", 0.5, 0.5, 0.4309], ["N", 0.6667, 0.8333, 0.4309], ["N", 0.5, 0.0, 0.4309], ["N", 0.6667, 0.3333, 0.4309], ["N", 0.8333, 0.6667, 0.4309], ["N", 0.8333, 0.1667, 0.4309], ["Ga", 0.0, 0.5, 0.3879], ["Ga", 0.1667, 0.8333, 0.3879], ["Ga", 0.0, 0.0, 0.3879], ["Ga", 0.1667, 0.3333, 0.3879], ["Ga", 0.3333, 0.6667, 0.3879], ["Ga", 0.3333, 0.1667, 0.3879], ["Ga", 0.5, 0.5, 0.3879], ["Ga", 0.6667, 0.8333, 0.3879], ["Ga", 0.5, 0.0, 0.3879], ["Ga", 0.6667, 0.3333, 0.3879], ["Ga", 0.8333, 0.6667, 0.3879], ["Ga", 0.8333, 0.1667, 0.3879], ["N", 0.1667, 0.6667, 0.3739], ["N", 0.3333, 1.0, 0.3739], ["N", 0.1667, 0.1667, 0.3739], ["N", 0.3333, 0.5, 0.3739], ["N", 0.5, 0.8333, 0.3739], ["N", 0.5, 0.3333, 0.3739], ["N", 0.6667, 0.6667, 0.3739], ["N", 0.8333, 1.0, 0.3739], ["N", 0.6667, 0.1667, 0.3739], ["N", 0.8333, 0.5, 0.3739], ["N", 0.0, 0.8333, 0.3739], ["N", 1.0, 0.3333, 0.3739], ["H", 0.3333, 1.0, 0.3515], ["H", 0.1667, 0.1667, 0.3515], ["H", 0.3333, 0.5, 0.3515], ["H", 0.5, 0.8333, 0.3515], ["H", 0.6667, 0.6667, 0.3515], ["H", 0.6667, 0.1667, 0.3515], ["H", 0.8333, 0.5, 0.3515], ["H", 0.0, 0.8333, 0.3515], ["H", 1.0, 0.3333, 0.3515], ["Ga", 0.9991, 0.4944, 0.9998], ["Ga", 0.1668, 0.8334, 0.999], ["Ga", 0.0059, 0.019, 0.9992], ["Ga", 0.1528, 0.3153, 0.0003], ["Ga", 0.3266, 0.6626, 0.9976], ["Ga", 0.3301, 0.1601, 0.002], ["Ga", 0.4952, 0.4961, 0.9985], ["Ga", 0.663, 0.832, 0.007], ["Ga", 0.4982, 0.0072, 0.9967], ["Ga", 0.6659, 0.3298, 0.9985], ["Ga", 0.8291, 0.6652, 0.9986], ["Ga", 0.8251, 0.1624, 0.0019], ["N", 0.1637, 0.6647, 0.0136], ["N", 0.3322, 0.9956, 0.015], ["N", 0.172, 0.1658, 0.0177], ["N", 0.3254, 0.4923, 0.0114], ["N", 0.4953, 0.8343, 0.0121], ["N", 0.4992, 0.3322, 0.0128], ["N", 0.6607, 0.6631, 0.0142], ["N", 0.8313, 0.997, 0.0151], ["N", 0.6622, 0.1648, 0.0149], ["N", 0.8326, 0.4996, 0.0127], ["N", 0.9971, 0.8384, 0.0106], ["N", 0.9947, 0.3276, 0.0154], ["Ga", 0.1662, 0.6665, 0.0564], ["Ga", 0.3334, 0.9993, 0.057], ["Ga", 0.1677, 0.1669, 0.0587], ["Ga", 0.3318, 0.4984, 0.0557], ["Ga", 0.497, 0.8342, 0.0566], ["Ga", 0.5, 0.3329, 0.0563], ["Ga", 0.6661, 0.6646, 0.0575], ["Ga", 0.835, 0.0011, 0.058], ["Ga", 0.6654, 0.1663, 0.057], ["Ga", 0.8334, 0.4993, 0.0561], ["Ga", 0.0003, 0.8348, 0.0554], ["Ga", 0.9999, 0.3332, 0.0574], ["N", 0.0, 0.5, 0.0711], ["N", 0.1667, 0.8333, 0.0711], ["N", 0.0, 0.0, 0.0711], ["N", 0.1667, 0.3333, 0.0711], ["N", 0.3333, 0.6667, 0.0711], ["N", 0.3333, 0.1667, 0.0711], ["N", 0.5, 0.5, 0.0711], ["N", 0.6667, 0.8333, 0.0711], ["N", 0.5, 0.0, 0.0711], ["N", 0.6667, 0.3333, 0.0711], ["N", 0.8333, 0.6667, 0.0711], ["N", 0.8333, 0.1667, 0.0711], ["Ga", 0.0, 0.5, 0.114], ["Ga", 0.1667, 0.8333, 0.114], ["Ga", 0.0, 0.0, 0.114], ["Ga", 0.1667, 0.3333, 0.114], ["Ga", 0.3333, 0.6667, 0.114], ["Ga", 0.3333, 0.1667, 0.114], ["Ga", 0.5, 0.5, 0.114], ["Ga", 0.6667, 0.8333, 0.114], ["Ga", 0.5, 0.0, 0.114], ["Ga", 0.6667, 0.3333, 0.114], ["Ga", 0.8333, 0.6667, 0.114], ["Ga", 0.8333, 0.1667, 0.114], ["N", 0.1667, 0.6667, 0.1281], ["N", 0.3333, 1.0, 0.1281], ["N", 0.1667, 0.1667, 0.1281], ["N", 0.3333, 0.5, 0.1281], ["N", 0.5, 0.8333, 0.1281], ["N", 0.5, 0.3333, 0.1281], ["N", 0.6667, 0.6667, 0.1281], ["N", 0.8333, 1.0, 0.1281], ["N", 0.6667, 0.1667, 0.1281], ["N", 0.8333, 0.5, 0.1281], ["N", 0.0, 0.8333, 0.1281], ["N", 1.0, 0.3333, 0.1281], ["Ga", 0.1667, 0.6667, 0.1711], ["Ga", 0.3333, 1.0, 0.1711], ["Ga", 0.1667, 0.1667, 0.1711], ["Ga", 0.3333, 0.5, 0.1711], ["Ga", 0.5, 0.8333, 0.1711], ["Ga", 0.5, 0.3333, 0.1711], ["Ga", 0.6667, 0.6667, 0.1711], ["Ga", 0.8333, 1.0, 0.1711], ["Ga", 0.6667, 0.1667, 0.1711], ["Ga", 0.8333, 0.5, 0.1711], ["Ga", 0.0, 0.8333, 0.1711], ["Ga", 1.0, 0.3333, 0.1711], ["N", 0.0, 0.5, 0.1851], ["N", 0.1667, 0.8333, 0.1851], ["N", 0.0, 0.0, 0.1851], ["N", 0.1667, 0.3333, 0.1851], ["N", 0.3333, 0.6667, 0.1851], ["N", 0.3333, 0.1667, 0.1851], ["N", 0.5, 0.5, 0.1851], ["N", 0.6667, 0.8333, 0.1851], ["N", 0.5, 0.0, 0.1851], ["N", 0.6667, 0.3333, 0.1851], ["N", 0.8333, 0.6667, 0.1851], ["N", 0.8333, 0.1667, 0.1851], ["Ga", 0.0, 0.5, 0.2281], ["Ga", 0.1667, 0.8333, 0.2281], ["Ga", 0.0, 0.0, 0.2281], ["Ga", 0.1667, 0.3333, 0.2281], ["Ga", 0.3333, 0.6667, 0.2281], ["Ga", 0.3333, 0.1667, 0.2281], ["Ga", 0.5, 0.5, 0.2281], ["Ga", 0.6667, 0.8333, 0.2281], ["Ga", 0.5, 0.0, 0.2281], ["Ga", 0.6667, 0.3333, 0.2281], ["Ga", 0.8333, 0.6667, 0.2281], ["Ga", 0.8333, 0.1667, 0.2281], ["N", 0.1667, 0.6667, 0.2421], ["N", 0.3333, 1.0, 0.2421], ["N", 0.1667, 0.1667, 0.2421], ["N", 0.3333, 0.5, 0.2421], ["N", 0.5, 0.8333, 0.2421], ["N", 0.5, 0.3333, 0.2421], ["N", 0.6667, 0.6667, 0.2421], ["N", 0.8333, 1.0, 0.2421], ["N", 0.6667, 0.1667, 0.2421], ["N", 0.8333, 0.5, 0.2421], ["N", 0.0, 0.8333, 0.2421], ["N", 1.0, 0.3333, 0.2421], ["H", 0.3333, 1.0, 0.2645], ["H", 0.1667, 0.1667, 0.2645], ["H", 0.3333, 0.5, 0.2645], ["H", 0.5, 0.8333, 0.2645], ["H", 0.6667, 0.6667, 0.2645], ["H", 0.6667, 0.1667, 0.2645], ["H", 0.8333, 0.5, 0.2645], ["H", 0.0, 0.8333, 0.2645], ["H", 1.0, 0.3333, 0.2645], ["Ti", 0.2592, 0.2171, 0.7976], ["O", 0.0894, 0.6411, 0.7492], ["O", 0.1385, 0.8123, 0.6571], ["Ti", 0.4445, 0.4638, 0.9117], ["O", 0.6478, 0.9893, 0.6982], ["O", 0.216, 0.5646, 0.6991], ["O", 0.41, 0.8554, 0.6975], ["O", 0.7256, 0.848, 0.6587], ["O", 0.3402, 0.8407, 0.9097], ["Ti", 0.0554, 0.3956, 0.6852], ["O", 0.8691, 0.7877, 0.8971], ["O", 0.0115, 0.9897, 0.9248], ["Ti", 0.2308, 0.7397, 0.7186], ["Ti", 0.948, 0.4583, 0.7625], ["Ti", 0.3731, 0.2604, 0.7346], ["Ti", 0.6651, 0.1471, 0.7951], ["O", 0.4209, 0.604, 0.9031], ["N", 0.1827, 0.3689, 0.6592], ["N", 0.5585, 0.0658, 0.7544], ["B", 0.5985, 0.1856, 0.9436], ["Ti", 0.3571, 0.969, 0.7703], ["O", 0.431, 0.3518, 0.8772], ["Ti", 0.4943, 0.3454, 0.6751], ["O", 0.676, 0.0617, 0.8661], ["O", 0.2823, 0.3295, 0.9265], ["O", 0.8162, 0.8864, 0.8316], ["Ti", 0.0727, 0.2652, 0.7442], ["O", 0.7647, 0.2978, 0.7691], ["O", 0.5209, 0.0067, 0.6561], ["O", 0.924, 0.7483, 0.7983], ["O", 0.486, 0.2191, 0.7077], ["O", 0.6768, 0.6579, 0.7439], ["O", 0.8289, 0.1404, 0.6546], ["B", 0.9486, 0.1951, 0.9524], ["O", 0.4604, 0.0482, 0.8089], ["O", 0.3397, 0.2055, 0.6559], ["O", 0.8506, 0.5618, 0.7578], ["Ti", 0.3251, 0.9627, 0.9351], ["O", 0.5275, 0.5103, 0.9576], ["Ti", 0.6316, 0.2526, 0.7354], ["O", 0.4712, 0.1372, 0.858], ["N", 0.0547, 0.1729, 0.9681], ["O", 0.1881, 0.0985, 0.7133], ["N", 0.4967, 0.051, 0.9563], ["N", 0.02, 0.2106, 0.7009], ["O", 0.7137, 0.4918, 0.8126], ["O", 0.8558, 0.9901, 0.8892], ["Ti", 0.6496, 0.2051, 0.8738], ["O", 0.9958, 0.6597, 0.6958], ["Ti", 0.8096, 0.0218, 0.8538], ["B", 0.0134, 0.7228, 0.6689], ["B", 0.9008, 0.9274, 0.7405], ["N", 0.1179, 0.5279, 0.9111], ["O", 0.6998, 0.4022, 0.8679], ["O", 0.986, 0.2512, 0.7797], ["O", 0.9964, 0.2904, 0.9296], ["O", 0.206, 0.3039, 0.8259], ["Ti", 0.826, 0.0167, 0.6788], ["O", 0.0268, 0.3975, 0.7334], ["O", 0.3823, 0.6737, 0.6518], ["N", 0.9533, 0.4464, 0.659], ["Ti", 0.1706, 0.148, 0.9378], ["Ti", 0.5689, 0.4226, 0.8432], ["O", 0.6631, 0.3083, 0.9587], ["O", 0.0146, 0.8906, 0.74], ["B", 0.4003, 0.0797, 0.8317], ["O", 0.6168, 0.193, 0.9128], ["O", 0.7837, 0.3582, 0.7109], ["Ti", 0.3622, 0.5505, 0.6775], ["Ti", 0.3038, 0.6671, 0.9201], ["B", 0.9142, 0.923, 0.9038], ["Ti", 0.9181, 0.0633, 0.7895], ["O", 0.3391, 0.6612, 0.9579], ["O", 0.9254, 0.5673, 0.9036], ["O", 0.1982, 0.8403, 0.9594], ["O", 0.7842, 0.6397, 0.9595], ["O", 0.0775, 0.0674, 0.7993], ["O", 0.8161, 0.1367, 0.9621], ["Ti", 0.154, 0.1942, 0.6788], ["Ti", 0.2994, 0.1602, 0.8721], ["O", 0.1416, 0.1714, 0.8698], ["O", 0.018, 0.0443, 0.6574], ["O", 0.6492, 0.6667, 0.7931], ["O", 0.356, 0.3618, 0.7029], ["O", 0.3159, 0.1147, 0.7651], ["O", 0.979, 0.5, 0.802], ["Ti", 0.8049, 0.6095, 0.8864], ["O", 0.7417, 0.0459, 0.8042], ["O", 0.4421, 0.3199, 0.8149], ["O", 0.9609, 0.0726, 0.7474], ["O", 0.8823, 0.6681, 0.6548], ["B", 0.1053, 0.2203, 0.8452], ["O", 0.2756, 0.1161, 0.9629], ["Ti", 0.0279, 0.7564, 0.7678], ["O", 0.648, 0.5337, 0.916], ["B", 0.0441, 0.4305, 0.9354], ["O", 0.7327, 0.2669, 0.829], ["O", 0.0235, 0.4735, 0.9615], ["O", 0.2804, 0.0748, 0.9066], ["B", 0.0097, 0.5209, 0.8918], ["O", 0.512, 0.669, 0.7027], ["O", 0.9781, 0.4615, 0.8644], ["B", 0.1395, 0.9665, 0.7233], ["Ti", 0.7876, 0.7104, 0.8245], ["O", 0.6734, 0.5302, 0.6945], ["O", 0.2716, 0.0672, 0.8332], ["O", 0.588, 0.8068, 0.7599], ["B", 0.5241, 0.9509, 0.6815], ["O", 0.8213, 0.8741, 0.7677], ["O", 0.8943, 0.6459, 0.8497], ["O", 0.8284, 0.8866, 0.7129], ["O", 0.2119, 0.9008, 0.72], ["B", 0.6774, 0.7554, 0.7667], ["Ti", 0.8258, 0.4828, 0.6809], ["Ti", 0.8672, 0.464, 0.8336], ["O", 0.6423, 0.602, 0.8552], ["B", 0.6621, 0.5629, 0.946], ["O", 0.1883, 0.8528, 0.787], ["Ti", 0.6792, 0.5234, 0.7713], ["Ti", 0.5293, 0.8931, 0.7354], ["N", 0.5527, 0.3564, 0.7541], ["Ti", 0.6814, 0.6935, 0.7024], ["O", 0.4809, 0.491, 0.6549], ["O", 0.6544, 0.3616, 0.6552], ["O", 0.9671, 0.175, 0.8397], ["O", 0.2524, 0.3052, 0.761], ["N", 0.3476, 0.807, 0.7505]]}, "definitions": "The barrier for holes is the channel's valence edge less the insulator's, and that for electrons is the insulator's conduction edge less the channel's. By our own rule, the glass's valence edge passes over one filled level for every 20 anions, which in oxides usually puts it 0.2 to 0.7 eV under the highest, and with nitrogen can put it further. Its conduction edge passes over up to as many empty levels that are spread over fewer than ten atoms.", "run_times": ["r²SCAN and HSE06 on the channel's crystal (4 atoms): 11 s on 16 vCPUs (Intel Xeon).", "melt, quench and vibrations of the glass with PET-MAD, 6 runs (111 atoms): 938 to 2,331 s each on 4 vCPUs (AMD EPYC, Intel Xeon).", "r²SCAN relaxation of the glass in the DFT code, 6 runs (111 atoms): 244 to 857 s each on 16 vCPUs (AMD EPYC, Intel Xeon).", "levels of the glass in the DFT code, once with HSE06 and twice with dielectric-dependent PBE0, 6 runs (111 atoms): 307 to 549 s each on 16 vCPUs (AMD EPYC, Intel Xeon).", "melt and quench of the insulator on the channel with PET-MAD, 10 runs (295 atoms): 966 to 1,908 s each on 16 vCPUs (AMD EPYC, Intel Xeon).", "r²SCAN relaxation of the stack in the DFT code, 10 runs (385 atoms): 382 to 1,421 s each on 16 vCPUs (AMD EPYC, Intel Xeon)."]}